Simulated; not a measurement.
{"material": "Fm-3m ErAs(100) on Pm-3m PdCu₃(100)", "family": "joints between two conductors", "design": {"substrate": "PdCu3", "film": "ErAs", "fit": 1}, "method": "One abrupt interface between two stoichiometric slabs in vacuum, at 0 K, with the film strained to the substrate. Indices are on the axes of each space group's standard setting. Each crystal was relaxed beforehand in r²SCAN+rVV10 in VASP. The learned potential PET-MAD ranked its faces and endings, and with D3 chose the arrangement, and but for magnetic metals and some other magnets set the film's thinning and inner displacements and each slab's far face, which DFT holds as they are. r²SCAN+rVV10 in our DFT code (PAW, 480 eV, dipole correction) relaxed up to 6 Å on each side of the interface, and the same atoms of each slab alone, for up to three pairs of endings. The values are those of the pair with the highest work of separation less the cost of its two cuts, which is the potential's less what the bare slabs gain in DFT.", "check_against_measurements": {"summary": "The works were compared with published values for 30 pairs. The 6 pairs of solid elements, whose values rest on estimated surface energies, were 0.27 J/m² off (root mean square), but the 24 of a metal on a carbide, nitride or boride, mostly measured as liquid drops and then raised by 28% (the median by which the solid metals' calculated surface energies exceed their liquids' measured surface tensions), were 1.3 J/m² too high on average, and their differences hardly beat predicting none (1.15 against 1.26 J/m²). The work functions of 41 faces, nearly all of elements, were 0.31 eV off, and 0.11 eV too low on average. Works between other compounds, and the distance, are unchecked. About a fifth of the library was added after this comparison: most of its magnets, ordered alloys and semimetals, every crystal of over 24 atoms, and those with Pr, Nd or a noble gas.", "properties": {"work of separation": {"bar": "missed, with an error in a change of 1.18 J/m², against a bar of 0.45 and 1.44 for predicting no change", "least_change_taken_as_resolved": "1.45 J/m²"}, "contact potential": {"bar": "missed, with an error in a change of 0.41 eV, against a bar of 0.30 and 0.82 for predicting no change", "least_change_taken_as_resolved": "0.45 eV"}}}, "known_limit": "Where our DFT code holds a lanthanide's 4f shell in the core, it uses pslibrary's PAW files with an added f projector. That projector was set by agreement with VASP, so a repeat in VASP isn't wholly independent.", "warnings": ["The 4f electrons of Er are held in the core, as for a trivalent atom, by pslibrary's PAW files with an added f projector that was set by agreement with VASP.", "Nothing tests how far the two crystals would react in time, or whether this interface could be grown. Other faces, endings or oxygen contents can give very different values."], "caution": "Some of these results are doubtful; see the notes after them.", "substrate": {"formula": "PdCu3", "space_group": "Pm-3m", "lattice_lengths_A": [3.665, 3.665, 3.665], "face": "(100)", "cells_in_the_ending": 1, "outer_planes_before_relaxing": "PdCu, Cu₂ at 1.8 Å", "on_the_relaxed_bare_face": "each element's outermost atom lies at a depth of 0.0 Å for Pd and 0.1 Å for Cu", "bare_work_function_eV": 4.94}, "film": {"formula": "ErAs", "space_group": "Fm-3m", "lattice_lengths_A": [5.739, 5.739, 5.739], "face": "(100)", "cells_in_the_ending": 1, "outer_planes_before_relaxing": "ErAs, ErAs at 2.9 Å", "on_the_relaxed_bare_face": "each element's outermost atom lies at a depth of 0.0 Å for As and 0.2 Å for Er", "note": "The lattice lengths are the unstrained crystal's, and the bare levels the strained film's.", "bare_work_function_eV": 4.09}, "fit": "4 cells of ErAs(100) on 5 of PdCu₃(100), with [01-1] along [012], in 67.2 Å² and 120 atoms; the film is strained by +1.0% and +1.0% in the plane and +0.0% along its normal", "values": {"work_of_separation_J_per_m2": 2.27, "shortest_distance_across_A": 2.55, "contact_potential_eV": -0.85}, "standard_errors": {}, "definitions": {"work_of_separation_J_per_m2": "The energy to part the interface into two relaxed slabs, with the film still strained.", "shortest_distance_across_A": "The shortest distance between an atom of the substrate and one of the film.", "contact_potential_eV": "The film's work function less the substrate's, on the bare faces that join."}, "search": ["the learned potential PET-MAD, with D3's dispersion, relaxed 32 placings of 2 pairs of endings, and has a work of separation of 2.23 J/m² for this one", "PdCu₃ ends, before relaxing and in one cell of its face, in PdCu, Cu₂ at 1.8 Å", "ErAs ends, before relaxing and in one cell of its face, in ErAs, ErAs at 2.9 Å", "the potential has no spin, and was given Y in place of Er"], "other_endings": ["in the same DFT with PdCu₃ ending in Cu₂, PdCu at 1.8 Å, which ranks 0.22 J/m² behind: contact potential −0.55 eV and work of separation 2.05 J/m², with a bare work function of 4.63 eV for PdCu₃ and As–Cu nearest across (its joined cell's furthest atom, of Cu, moved 0.32 Å)"], "bonding": "shortest distance across 2.55 Å (As–Pd, the film's atom first); contacts within 1.17 times their covalent radii and 0.7 Å of both atoms' shortest: As–Pd 6.0 per nm² at 2.55 Å, Er–Pd 7.4 per nm² at 2.59–2.95 Å, As–Cu 6.0 per nm² at 2.59–2.60 Å, Er–Cu 7.4 per nm² at 2.73–3.01 Å", "structure": {"cell_A": [[3.665, 7.33, 0.0], [-7.33, 3.665, 0.0], [0.0, 0.0, 40.32]], "symbols": "Cu Cu Pd Cu Cu Cu Pd Cu Cu Cu Pd Cu Cu Cu Pd Cu Cu Cu Pd Cu Cu Cu Pd Cu Cu Cu Pd Cu Cu Cu Pd Cu Cu Cu Pd Cu Cu Cu Pd Cu Cu Cu Pd Cu Cu Cu Pd Cu Cu Cu Pd Cu Cu Cu Pd Cu Cu Cu Pd Cu Cu Cu Pd Cu Cu Cu Pd Cu Cu Cu Pd Cu Cu Cu Pd Cu Cu Cu Pd Cu Er As Er As Er As Er As Er As Er As Er As Er As Er As Er As Er As Er As Er As Er As Er As Er As Er As Er As Er As Er As", "substrate_atoms": 80, "positions_from_the_learned_potential_A": [[-3.67, 5.5, 6.84], [-1.84, 3.66, 6.84], [-3.67, 3.66, 8.6], [-1.84, 5.5, 8.61], [-3.67, 5.5, 10.43], [-1.84, 3.66, 10.43], [-3.67, 3.67, 12.23], [-1.83, 5.5, 12.23], [-3.67, 5.5, 14.07], [-1.83, 3.67, 14.07], [-3.66, 3.66, 15.88], [-1.83, 5.5, 15.9], [-3.74, 5.52, 17.66], [-1.85, 3.59, 17.66], [-3.63, 3.71, 19.59], [-1.83, 5.5, 19.13], [-3.67, 9.16, 6.84], [-1.84, 7.33, 6.84], [-3.67, 7.33, 8.6], [-1.84, 9.16, 8.61], [-3.67, 9.16, 10.43], [-1.84, 7.33, 10.43], [-3.67, 7.33, 12.23], [-1.83, 9.16, 12.23], [-3.67, 9.16, 14.07], [-1.83, 7.33, 14.07], [-3.67, 7.33, 15.87], [-1.84, 9.17, 15.86], [-3.7, 9.11, 17.68], [-1.81, 7.41, 17.66], [-3.62, 7.3, 19.59], [-1.84, 9.18, 19.51], [-0.0, 1.83, 6.84], [-5.5, 3.66, 6.84], [3.66, 7.33, 8.6], [-5.5, 5.5, 8.61], [-0.01, 1.83, 10.43], [-5.5, 3.66, 10.43], [0.0, 0.0, 12.23], [-5.5, 5.5, 12.23], [0.0, 1.83, 14.07], [-5.5, 3.67, 14.07], [-7.33, 3.67, 15.9], [-5.5, 5.49, 15.86], [0.03, 1.89, 17.68], [-5.44, 3.63, 17.68], [-7.33, 3.67, 19.31], [-5.51, 5.49, 19.52], [-0.0, 5.5, 6.84], [1.83, 3.66, 6.84], [-0.0, 3.66, 8.6], [1.83, 5.5, 8.61], [-0.01, 5.5, 10.43], [1.83, 3.66, 10.43], [0.0, 3.67, 12.23], [1.83, 5.5, 12.23], [0.0, 5.5, 14.07], [-5.5, 7.33, 14.07], [0.01, 3.67, 15.87], [1.84, 5.5, 15.86], [0.08, 5.48, 17.66], [-5.49, 7.33, 17.75], [-0.04, 3.7, 19.59], [1.85, 5.51, 19.52], [-0.0, 9.16, 6.84], [1.83, 7.33, 6.84], [-0.0, 7.33, 8.6], [-1.84, 1.83, 8.61], [-0.01, 9.16, 10.43], [1.83, 7.33, 10.43], [0.0, 7.33, 12.23], [-1.83, 1.83, 12.23], [-3.67, 1.83, 14.07], [1.83, 7.33, 14.07], [-0.0, 7.34, 15.87], [-1.83, 1.83, 15.86], [-3.66, 1.83, 17.75], [1.78, 7.36, 17.68], [-0.03, 7.29, 19.59], [-1.82, 1.82, 19.52], [-1.83, 5.49, 33.34], [0.92, 6.4, 33.48], [0.92, 6.4, 30.54], [-1.83, 5.49, 30.51], [-1.83, 5.48, 27.63], [0.92, 6.4, 27.63], [0.92, 6.4, 24.71], [-1.83, 5.49, 24.74], [-1.83, 5.48, 21.87], [0.93, 6.39, 21.79], [0.0, 9.15, 33.34], [-0.91, 2.74, 33.48], [-0.91, 2.74, 30.54], [0.0, 9.15, 30.51], [0.01, 9.15, 27.63], [-0.91, 2.73, 27.63], [-0.91, 2.74, 24.71], [0.0, 9.15, 24.76], [0.0, 9.16, 21.9], [-0.93, 2.73, 21.79], [-5.5, 7.32, 33.34], [-2.75, 8.24, 33.48], [-2.74, 8.23, 30.54], [-5.5, 7.32, 30.51], [-5.49, 7.32, 27.63], [-2.74, 8.23, 27.63], [-2.74, 8.23, 24.72], [-5.5, 7.32, 24.76], [-5.5, 7.32, 21.9], [-2.73, 8.25, 21.79], [-3.66, 10.98, 33.34], [-4.58, 4.57, 33.48], [-4.58, 4.57, 30.54], [-3.66, 10.98, 30.51], [-3.66, 10.98, 27.63], [-4.58, 4.57, 27.63], [-4.57, 4.57, 24.71], [-3.66, 10.99, 24.77], [-3.66, 10.98, 21.95], [-4.59, 4.59, 21.79]], "relaxed_positions_A": [[-3.67, 5.5, 6.84], [-1.84, 3.66, 6.84], [-3.67, 3.66, 8.6], [-1.84, 5.5, 8.61], [-3.67, 5.5, 10.43], [-1.84, 3.66, 10.43], [-3.67, 3.67, 12.23], [-1.83, 5.5, 12.23], [-3.67, 5.5, 14.07], [-1.83, 3.67, 14.07], [-3.66, 3.66, 15.88], [-1.83, 5.5, 15.92], [-3.74, 5.52, 17.68], [-1.85, 3.59, 17.68], [-3.62, 3.7, 19.62], [-1.83, 5.5, 19.16], [-3.67, 9.16, 6.84], [-1.84, 7.33, 6.84], [-3.67, 7.33, 8.6], [-1.84, 9.16, 8.61], [-3.67, 9.16, 10.43], [-1.84, 7.33, 10.43], [-3.67, 7.33, 12.23], [-1.83, 9.16, 12.23], [-3.67, 9.16, 14.07], [-1.83, 7.33, 14.07], [-3.67, 7.32, 15.88], [-1.83, 9.17, 15.87], [-3.69, 9.09, 17.7], [-1.81, 7.4, 17.68], [-3.62, 7.28, 19.62], [-1.85, 9.18, 19.54], [-0.0, 1.83, 6.84], [-5.5, 3.66, 6.84], [3.66, 7.33, 8.6], [-5.5, 5.5, 8.61], [-0.01, 1.83, 10.43], [-5.5, 3.66, 10.43], [0.0, 0.0, 12.23], [-5.5, 5.5, 12.23], [0.0, 1.83, 14.07], [-5.5, 3.67, 14.07], [-7.33, 3.67, 15.94], [-5.5, 5.5, 15.87], [0.03, 1.9, 17.7], [-5.43, 3.64, 17.7], [-7.33, 3.67, 19.33], [-5.51, 5.48, 19.54], [-0.0, 5.5, 6.84], [1.83, 3.66, 6.84], [-0.0, 3.66, 8.6], [1.83, 5.5, 8.61], [-0.01, 5.5, 10.43], [1.83, 3.66, 10.43], [0.0, 3.67, 12.23], [1.83, 5.5, 12.23], [0.0, 5.5, 14.07], [-5.5, 7.33, 14.07], [0.0, 3.67, 15.88], [1.84, 5.5, 15.87], [0.07, 5.48, 17.68], [-5.5, 7.33, 17.78], [-0.04, 3.71, 19.62], [1.85, 5.51, 19.54], [-0.0, 9.16, 6.84], [1.83, 7.33, 6.84], [-0.0, 7.33, 8.6], [-1.84, 1.83, 8.61], [-0.01, 9.16, 10.43], [1.83, 7.33, 10.43], [0.0, 7.33, 12.23], [-1.83, 1.83, 12.23], [-3.67, 1.83, 14.07], [1.83, 7.33, 14.07], [-0.01, 7.33, 15.88], [-1.83, 1.82, 15.87], [-3.66, 1.83, 17.78], [1.76, 7.36, 17.7], [-0.05, 7.29, 19.62], [-1.81, 1.82, 19.54], [-1.84, 5.5, 33.26], [0.91, 6.41, 33.41], [0.92, 6.41, 30.47], [-1.83, 5.49, 30.44], [-1.83, 5.49, 27.55], [0.92, 6.41, 27.55], [0.92, 6.4, 24.7], [-1.83, 5.49, 24.7], [-1.83, 5.49, 21.88], [0.93, 6.38, 21.8], [-0.0, 9.16, 33.26], [-0.92, 2.75, 33.41], [-0.92, 2.74, 30.47], [-0.0, 9.16, 30.44], [0.0, 9.16, 27.55], [-0.91, 2.74, 27.55], [-0.92, 2.74, 24.7], [0.0, 9.16, 24.71], [0.0, 9.16, 21.9], [-0.94, 2.73, 21.8], [-5.5, 7.33, 33.26], [-2.75, 8.24, 33.41], [-2.75, 8.24, 30.47], [-5.5, 7.33, 30.44], [-5.5, 7.32, 27.55], [-2.75, 8.24, 27.55], [-2.74, 8.24, 24.7], [-5.5, 7.32, 24.71], [-5.5, 7.32, 21.9], [-2.72, 8.25, 21.8], [-3.67, 10.99, 33.26], [-4.58, 4.58, 33.41], [-4.58, 4.58, 30.47], [-3.67, 10.99, 30.44], [-3.66, 10.99, 27.55], [-4.58, 4.57, 27.55], [-4.58, 4.58, 24.7], [-3.66, 10.99, 24.72], [-3.66, 10.99, 21.92], [-4.59, 4.6, 21.8]], "largest_force_eV_per_A": 0.015}, "notes_on_the_results": {"warnings": ["ErAs has few states at its Fermi level, which its faces, strain or doping can therefore move, and it's calculated without spin–orbit coupling."]}, "run_times": ["structure search with the learned potential PET-MAD and D3 (120 atoms): 152 s on 16 vCPUs (AMD EPYC).", "r²SCAN+rVV10 relaxation of a slab in our DFT code, 5 runs (40 to 120 atoms): 59 to 577 s each on 16 vCPUs (Intel Xeon).", "r²SCAN+rVV10 single point of a slab in our DFT code, 4 runs (80 to 120 atoms): 107 to 1,048 s each on 60 vCPUs (AMD EPYC, Intel Xeon).", "r²SCAN+rVV10 single point of a slab in our DFT code (40 atoms): 280 s on 16 vCPUs (Intel Xeon)."]}